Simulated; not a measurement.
{"formula": "Cs2Cu2MnCl6", "space_group": "C2/m", "property": "effective masses", "method": {"name": "r²SCAN+U+rVV10 without spin–orbit coupling or phonons, as the bare bands' conductivity masses, averaged over each edge's carriers at 300 K", "program": "The DFT code and BoltzTraP2 26.3.1"}, "notes": ["A carrier's mass is the harmonic mean over directions.", "The distance to the next band is the least at one k-point, among the states within 0.1 eV of the edge.", "The moments are held in their order, which a real crystal may have lost at 300 K. Another order, even of nearly the same energy, can halve or double a heavy mass.", "These masses can depend strongly on the U, and with the same U two codes differed by a quarter in one of our tests. Real carriers in such a crystal may hop as small polarons, which are left out.", "The remaining notes are on the crystal's structure and ground state.", "r²SCAN binds monovalent Cu in halides too weakly against divalent Cu and the metal, by 0.3 to 0.5 eV for each Cu atom in our tests against measurement. So it makes the real CuCl, CuBr and CuI unstable, and halides with less Cu too stable.", "In our tests on five chlorides and bromides, the gap in r²SCAN with a U was up to 1.5 eV too narrow.", "r²SCAN+U+rVV10 can choose the wrong magnetic order, or give one to a crystal that really has none."], "caution": "Some of these results are doubtful; see the notes after them.", "values": {"electron_mass_mₑ": 0.38, "electron_masses_by_direction_mₑ": {"at 4° from a": 0.35, "along b": 0.36, "at 4° from the normal to the ab plane": 0.45}, "electron_density_of_states_mass_mₑ": 0.38, "effective_density_of_conduction_states_at_300_K_per_cm3": 5.8e+18, "distance_to_the_next_conduction_band_of_its_spin_eV": 0.91, "hole_mass_mₑ": 3.3, "hole_masses_by_direction_mₑ": {"along b": 1.4, "at 16° from c": 5.8, "at 16° from the normal to the bc plane": 22}, "hole_density_of_states_mass_mₑ": 4.7, "effective_density_of_valence_states_at_300_K_per_cm3": 2.5e+20, "distance_to_the_next_valence_band_of_its_spin_eV": 0.02}, "structure": {"cell": {"a": 12.643, "b": 7.307, "c": 7.529, "beta": 124.71}, "sites": [["Cs", "4i", 0.2417, 0, 0.7245], ["Cu", "4i", 0.4295, 0, 0.2898], ["Mn", "2a", 0, 0, 0], ["Cl", "4i", 0.2427, 0, 0.255], ["Cl", "8j", 0.002, 0.2377, 0.2469]], "relaxed_in": "r²SCAN+U+rVV10 (U = 1.7 eV on Mn)", "starting_structure": "a calculated one from the Alexandria database"}, "ground_state": {"method": "r²SCAN+U+rVV10", "program": "dft", "energy_above_hull_meV_per_atom": 35, "magnetic_order": "antiferromagnetic"}, "notes_on_the_results": {"notes": ["The magnetic cell is twice as large as the crystal's primitive cell. That folds the bands, so the next band can be the same one, brought from another wavevector."], "on_the_method": {"known_error": "We have no test on magnets or on bands as narrow as its holes', whose masses depend strongly on the functional and the U, and whose real carriers often hop as small polarons."}}, "run_times": {"this_property": ["r²SCAN+U+rVV10 single point with band energies, 6 runs (22 atoms, 72 k-points, spin-polarised): from 20 s (bands at 62 k-points) to 3.5 min (bands at 320 k-points) on 16 vCPUs, summing to 8.4 min.", "BoltzTraP2, band interpolation and Boltzmann transport (22 atoms, 20 bands, 544 irreducible k-points): 17 s on 4 vCPUs (AMD EPYC).", "Together these used 2.3 vCPU-hours."]}}